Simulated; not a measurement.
{"formula": "NiCoGaO4", "space_group": "P4_122", "property": "a calculation that gave no result", "of": {"calculation": "the electrons' response", "settings": {"functional": "hse06"}}, "method": {"name": "the electrons' response in HSE06, for the crystal as relaxed in r²SCAN+U (U = 2.4 eV on Ni and 2.3 eV on Co)", "program": "dft"}, "notes": ["The remaining notes are on the crystal's structure and ground state.", "In our tests on oxides of divalent Mn or Ni, the gap in r²SCAN with a U was mostly too narrow, by up to 1.8 eV.", "r²SCAN+U can choose the wrong magnetic order, or give one to a crystal that really has none."], "structure": {"cell": {"a": 5.779, "c": 8.102}, "sites": [["Ni", "4a", 0, 0.2489, 0], ["Co", "4b", 0.5, 0.2518, 0], ["Ga", "4c", 0.2533, 0.2533, 0.375], ["O", "8d", 0.0173, 0.264, 0.748], ["O", "8d", 0.2631, 0.486, 0.9868]], "relaxed_in": "r²SCAN+U (U = 2.4 eV on Ni and 2.3 eV on Co)", "starting_structure": "a guess, made by putting other elements into another crystal's structure, and relaxing or resizing it with learned potentials"}, "ground_state": {"method": "r²SCAN+U", "program": "dft", "energy_above_hull_meV_per_atom": 0, "magnetic_order": "antiferromagnetic"}, "notes_on_the_results": {"notes": ["It was stopped before it finished."]}, "run_times": {"this_calculation": ["HSE06 single point, unfinished (56 atoms, 3×3×3 k-mesh, spin-polarised): 5.0 h on 16 vCPUs (AMD EPYC)."]}}